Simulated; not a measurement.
{"formula": "K2Be2Si6O15", "space_group": "Cmc2_1", "property": "band gap", "method": {"name": "HSE06, without phonons or spin–orbit coupling, but for the values that name the coupling", "program": "dft"}, "notes": ["Coordinates of k are in the reciprocal axes of the conventional cell."], "values": {"band_gap_eV": 6.65, "gap_type": "indirect", "valence_top_at": "zone-boundary point k = (0, 1, 0)", "conduction_bottom_at": "Γ", "least_direct_gap_eV": 6.85, "least_direct_gap_at": "Γ", "band_gap_with_spin_orbit_eV": 6.65}, "structure": {"cell": {"a": 7.474, "b": 15.52, "c": 11.454}, "sites": [["K", "4a", 0, 0.0966, 0], ["K", "4a", 0, 0.2423, 0.2774], ["Be", "8b", 0.1532, 0.382, 0.6431], ["Si", "4a", 0, 0.3511, 0.8813], ["Si", "4a", 0, 0.4526, 0.419], ["Si", "8b", 0.2065, 0.0558, 0.7256], ["Si", "8b", 0.2112, 0.2111, 0.5495], ["O", "4a", 0, 0.0746, 0.7657], ["O", "4a", 0, 0.2037, 0.5131], ["O", "4a", 0, 0.3567, 0.7421], ["O", "4a", 0, 0.4025, 0.5406], ["O", "4a", 0, 0.4452, 0.9406], ["O", "8b", 0.1777, 0.425, 0.3449], ["O", "8b", 0.18, 0.3012, 0.9259], ["O", "8b", 0.2276, 0.0378, 0.174], ["O", "8b", 0.2325, 0.2001, 0.1073], ["O", "8b", 0.2359, 0.3681, 0.1353]], "relaxed_in": "r²SCAN", "starting_structure": "a measured one from the Crystallography Open Database"}, "ground_state": {"method": "r²SCAN", "program": "dft", "energy_above_hull_meV_per_atom": 0, "band_gap_eV": 5.5, "magnetic_order": "none"}, "notes_on_the_results": {"notes": ["Spin–orbit coupling doesn't change the gap in r²SCAN on this structure, and so is taken not to change HSE06's."], "on_the_method": {"known_error": "In our tests on 19 crystals other than halides to which it gave over 6 eV, HSE06 missed the measured gap, mostly an edge of absorption, by 0.65 eV on average, and was usually too narrow."}}, "run_times": {"this_property": ["HSE06 single point with band energies (50 atoms, 12 k-points, bands at 3 k-points): 32 s on 32 vCPUs (AMD EPYC).", "r²SCAN+SOC single point with band energies (50 atoms, 18 k-points, with a search for the band edges over many further k-points): 3.1 min on 16 vCPUs (AMD EPYC).", "Together these used 67 vCPU-minutes.", "Of these, the runs added for a study of the band edges with spin–orbit coupling (methods run: r²SCAN+SOC) used 50 vCPU-minutes.", "A calculation may also rest on runs that weren't added for it."]}}